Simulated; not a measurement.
{"series": "an adatom's exchange into the top layer, as the crystal changes (dopant: Se; face: (001)-2×1; cover: none; strain: that of growth on Si)", "what_changes": "the crystal", "about": "These values are gathered from the members' own records, and the series may have further members that aren't given here. A pair of members is compared in the methods that have both. The methods disagree on it if two put it in opposite orders, each by more than any stated margin, and it's otherwise too close to tell if one is within that margin. Signs are counted likewise. A percentage is null where the mean size is within the margin. Agreement between methods doesn't show that they're right.", "quantities": [{"quantity": "the barrier from the lowest earlier minimum on the surface to the saddle, in eV", "methods_and_checks": ["Plane-wave PAW DFT on slabs in the DFT code, with no zero-point terms. A learned potential proposed the structures, r²SCAN+rVV10 converged them, and any other method is a single point on those. This sort of step hasn't been checked against measurements. Where 17 of our saddles' energies from the gas were set against experiments, mostly for small molecules on silicon and metals, r²SCAN+rVV10 was off by 0.38 eV on average (70% of their mean size), and too low in 16. On the same structures the error was 0.30 eV (55%) in rev-vdW-DF2, 0.28 eV (51%) in RPBE. RPBE has no dispersion term, so can put a state that dispersion binds, as it does a large adsorbed molecule, far too high. The methods' agreement is therefore also counted without it."], "members": [{"member": "Si₀.₅Ge₀.₅", "r²SCAN+rVV10": 1.74, "HSE06-D3(BJ)": 1.71, "rev-vdW-DF2": 1.48, "RPBE": 1.64}, {"member": "Si₀.₇₅Ge₀.₂₅", "note": "Its own record lists a doubt. In one of its states a bare dimer is flat, and the methods disagree on what that costs. ", "r²SCAN+rVV10": 1.68, "HSE06-D3(BJ)": 1.62, "rev-vdW-DF2": 1.58, "RPBE": 1.66}], "agreement": {"margin": 0.03, "all methods but RPBE": {"on_each_member's_sign": {"agree": 2, "disagree": 0}, "on_each_pair's_order": {"agree": 0, "disagree": 1}}, "all methods": {"on_each_member's_sign": {"agree": 2, "disagree": 0}, "on_each_pair's_order": {"agree": 0, "disagree": 1}}, "HSE06-D3(BJ) against r²SCAN+rVV10": {"on_each_member's_sign": {"agree": 2, "disagree": 0}, "on_each_pair's_order": {"agree": 1, "disagree": 0}, "mean_difference": -0.045, "mean_absolute_difference_as_percent_of_the_mean_size": 2.6, "mean_absolute_difference_in_changes_between_members_as_percent_of_their_mean_size": 50.0}, "rev-vdW-DF2 against r²SCAN+rVV10": {"on_each_member's_sign": {"agree": 2, "disagree": 0}, "on_each_pair's_order": {"agree": 0, "disagree": 1}, "mean_difference": -0.18, "mean_absolute_difference_as_percent_of_the_mean_size": 10.5, "mean_absolute_difference_in_changes_between_members_as_percent_of_their_mean_size": 266.7}, "RPBE against r²SCAN+rVV10": {"on_each_member's_sign": {"agree": 2, "disagree": 0}, "on_each_pair's_order": {"agree": 0, "disagree": 0, "too_close_to_tell": 1}, "mean_difference": -0.06, "mean_absolute_difference_as_percent_of_the_mean_size": 3.5, "mean_absolute_difference_in_changes_between_members_as_percent_of_their_mean_size": 133.3}}}, {"quantity": "the largest rise on the whole way from the reactants to the products, any desorption included, in eV", "methods_and_checks": ["Plane-wave PAW DFT on slabs in the DFT code, with no zero-point terms. A learned potential proposed the structures, r²SCAN+rVV10 converged them, and any other method is a single point on those. This sort of step hasn't been checked against measurements. Where 17 of our saddles' energies from the gas were set against experiments, mostly for small molecules on silicon and metals, r²SCAN+rVV10 was off by 0.38 eV on average (70% of their mean size), and too low in 16. On the same structures the error was 0.30 eV (55%) in rev-vdW-DF2, 0.28 eV (51%) in RPBE. RPBE has no dispersion term, so can put a state that dispersion binds, as it does a large adsorbed molecule, far too high. The methods' agreement is therefore also counted without it."], "members": [{"member": "Si₀.₅Ge₀.₅", "r²SCAN+rVV10": 1.74, "HSE06-D3(BJ)": 1.71, "rev-vdW-DF2": 1.48, "RPBE": 1.64}, {"member": "Si₀.₇₅Ge₀.₂₅", "note": "Its own record lists a doubt. In one of its states a bare dimer is flat, and the methods disagree on what that costs. ", "r²SCAN+rVV10": 1.68, "HSE06-D3(BJ)": 1.62, "rev-vdW-DF2": 1.58, "RPBE": 1.66}], "agreement": {"margin": 0.03, "all methods but RPBE": {"on_each_member's_sign": {"agree": 2, "disagree": 0}, "on_each_pair's_order": {"agree": 0, "disagree": 1}}, "all methods": {"on_each_member's_sign": {"agree": 2, "disagree": 0}, "on_each_pair's_order": {"agree": 0, "disagree": 1}}, "HSE06-D3(BJ) against r²SCAN+rVV10": {"on_each_member's_sign": {"agree": 2, "disagree": 0}, "on_each_pair's_order": {"agree": 1, "disagree": 0}, "mean_difference": -0.045, "mean_absolute_difference_as_percent_of_the_mean_size": 2.6, "mean_absolute_difference_in_changes_between_members_as_percent_of_their_mean_size": 50.0}, "rev-vdW-DF2 against r²SCAN+rVV10": {"on_each_member's_sign": {"agree": 2, "disagree": 0}, "on_each_pair's_order": {"agree": 0, "disagree": 1}, "mean_difference": -0.18, "mean_absolute_difference_as_percent_of_the_mean_size": 10.5, "mean_absolute_difference_in_changes_between_members_as_percent_of_their_mean_size": 266.7}, "RPBE against r²SCAN+rVV10": {"on_each_member's_sign": {"agree": 2, "disagree": 0}, "on_each_pair's_order": {"agree": 0, "disagree": 0, "too_close_to_tell": 1}, "mean_difference": -0.06, "mean_absolute_difference_as_percent_of_the_mean_size": 3.5, "mean_absolute_difference_in_changes_between_members_as_percent_of_their_mean_size": 133.3}}}, {"quantity": "the reaction energy, in eV", "methods_and_checks": ["Plane-wave PAW DFT on slabs in the DFT code, with no zero-point terms. A learned potential proposed the structures, r²SCAN+rVV10 converged them, and any other method is a single point on those. This sort of step hasn't been checked against measurements. Where 17 of our saddles' energies from the gas were set against experiments, mostly for small molecules on silicon and metals, r²SCAN+rVV10 was off by 0.38 eV on average (70% of their mean size), and too low in 16. On the same structures the error was 0.30 eV (55%) in rev-vdW-DF2, 0.28 eV (51%) in RPBE. RPBE has no dispersion term, so can put a state that dispersion binds, as it does a large adsorbed molecule, far too high. The methods' agreement is therefore also counted without it."], "members": [{"member": "Si₀.₅Ge₀.₅", "r²SCAN+rVV10": 0.41, "HSE06-D3(BJ)": 0.44, "rev-vdW-DF2": 0.27, "RPBE": 0.39}, {"member": "Si₀.₇₅Ge₀.₂₅", "note": "Its own record lists a doubt. In one of its states a bare dimer is flat, and the methods disagree on what that costs. ", "r²SCAN+rVV10": 0.4, "HSE06-D3(BJ)": 0.42, "rev-vdW-DF2": 0.25, "RPBE": 0.34}], "agreement": {"margin": 0.03, "all methods but RPBE": {"on_each_member's_sign": {"agree": 2, "disagree": 0}, "on_each_pair's_order": {"agree": 0, "disagree": 0, "too_close_to_tell": 1}}, "all methods": {"on_each_member's_sign": {"agree": 2, "disagree": 0}, "on_each_pair's_order": {"agree": 0, "disagree": 0, "too_close_to_tell": 1}}, "HSE06-D3(BJ) against r²SCAN+rVV10": {"on_each_member's_sign": {"agree": 2, "disagree": 0}, "on_each_pair's_order": {"agree": 0, "disagree": 0, "too_close_to_tell": 1}, "mean_difference": 0.025, "mean_absolute_difference_as_percent_of_the_mean_size": 6.2, "mean_absolute_difference_in_changes_between_members_as_percent_of_their_mean_size": null}, "rev-vdW-DF2 against r²SCAN+rVV10": {"on_each_member's_sign": {"agree": 2, "disagree": 0}, "on_each_pair's_order": {"agree": 0, "disagree": 0, "too_close_to_tell": 1}, "mean_difference": -0.145, "mean_absolute_difference_as_percent_of_the_mean_size": 35.8, "mean_absolute_difference_in_changes_between_members_as_percent_of_their_mean_size": null}, "RPBE against r²SCAN+rVV10": {"on_each_member's_sign": {"agree": 2, "disagree": 0}, "on_each_pair's_order": {"agree": 0, "disagree": 0, "too_close_to_tell": 1}, "mean_difference": -0.04, "mean_absolute_difference_as_percent_of_the_mean_size": 9.9, "mean_absolute_difference_in_changes_between_members_as_percent_of_their_mean_size": null}}}]}